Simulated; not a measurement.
{"property": "core-level binding energies and their shifts (XPS)", "surface": "bare W(110)", "species": "MeSH (methanethiol), adsorbed whole. Its S is bonded to 2 W of the surface.", "structure_from": "r²SCAN+rVV10 in our DFT code relaxed it, after a search with a learned potential. It's the lowest structure found in which the adsorbate stays whole, but the search also met a lower product of a reaction. In that functional it lies at -1.89 eV from the clean slab and the free adsorbate.", "series": ["Core levels after adsorption of H2S and the thiols, RSH, on bare W(110), changing the group R", "Core levels after adsorption of MeSH on the close-packed faces of bare metals, changing the metal", "Core levels after adsorption of MeSH on the metals, nitrides and oxides that meet in selective deposition, changing the surface"], "slab": "The slab was cut from the bulk crystal, with 4 atomic layers. The lowest 2 are held at the bulk's places. Here its cell has 64 W, C, S and 4 H in all, on 1.13 nm², which makes 0.88 of the added species per nm².", "definition": "A binding energy is the energy that takes one electron out of that atom's core shell, with the other electrons relaxed and the nuclei held, as in the main line of an X-ray photoelectron spectrum (XPS). It counts from the Fermi level. For a shift from a gas, the clean face's work function is added. A shift is this line less the other, so that a positive one is a higher binding energy. Its initial-state part is the change in the depth of the shell's Kohn–Sham level without a hole, and its final-state part is the rest, which is negative where the hole is better screened. Satellites, multiplets and vibrations are left out.", "method": "Plane-wave PAW DFT in VASP 6.6.1, in r²SCAN, RPBE and PBEsol, all on that one structure, with a cutoff of 450 eV, real-space projectors, Gaussian smearing of 0.15 eV, a Γ-centred 3×3 mesh, and the Coulomb kernel cut off across the vacuum. The PAW files are W_sv_GW, C, S_GW and H. Each energy is the difference of two self-consistent total energies, with and without the hole (ΔSCF). The hole is spherical and has no spin, and the rest of the core is frozen. The runs have no spin. The electron goes to the Fermi level. Our own classical correction, for a charge and its mirror image with the calculated dipole, takes out the repulsion of the hole's periodic images. Charges are Bader's, from critic2, and count the hole's own. They're only a rough guide to a shift, since a hole makes its atom's basin swell, and the border between two atoms of one element moves easily. So a species' gain of Bader electrons overstates what the hole draws from the slab, most of all where its atom is bonded to the surface. A bond here is a distance within about 0.4 Å of the sum of two covalent radii.", "scale": "The calculation gives only differences, so each functional is made to match one measured line of each element, which no shift depends on: S 2p3/2 at 170.2 eV in H2S gas (as given by Jolly, 1980); C 1s at 290.84 eV in CH4 gas (as given by Wang and Chong, 2025); W 4f7/2 at 31.4 eV from the Fermi level in tungsten (as given by the X-Ray Data Booklet).", "known_errors": "Our lab check was on faces of metals, clean and with atoms or small molecules. r²SCAN missed 19 measured shifts of the substrate's own top atoms by 0.07 eV on average, or 20% of their mean size (RPBE by 0.06 eV and PBEsol by 0.06 eV), and by 0.1 at most, and had the right sign in 15 of the 15 of 0.2 eV or more. It missed 34 binding energies by 0.20 eV on average, or 0.05% (RPBE by 0.26 eV and PBEsol by 0.27 eV), and by 0.7 at most. In a change of those from one species or surface to another it missed by 0.29 eV, or 23% of the changes' mean size. That met our own marks. It had no case like this one, with such a species on this sort of substrate, so these values' errors may be larger. On the molecules by which we chose the PAW files, r²SCAN's shifts differed on average from those of all-electron PySCF, whose whole core relaxes, by 0.29 eV for S (6%; 6 molecules; 0.05 eV in the final-state part alone), 0.05 eV for C (1%; 10 molecules; 0.03 eV in the final-state part alone) and 0.07 eV for W (1%; 4 molecules; 0.03 eV in the final-state part alone). In tests on Al, Cu or Ru, a line moved by 0.02 eV on average and 0.07 at most with the holes twice as far apart, at the same coverage (6 holes, in PBEsol); by 0.01 eV on average and 0.02 at most with a finer k-mesh (6 holes, in PBEsol); by 0.04 eV on average and 0.14 at most with a cutoff of 600 eV and exact projectors (6 holes, in r²SCAN). At the top of a tall species the holes' distance moved one by 0.11 eV. No thicker slab of a metal was tested. No shift of a surface species from a free molecule was checked against measurements, and such a one also has the error of the face's vacuum level. The lines are for this coverage, and include the field of the species in the other cells. In three PBEsol tests outside metals, a quarter of the coverage moved a line by 0.14 to 0.37 eV, or 14 to 27% of the species' change to the vacuum level. A line also depends on its structure: bonds 0.02 Å shorter moved one molecule's Hf 4f by 0.22 eV.", "substrate": {"about": "Its own lines are of a hole in a supercell of 64 atoms of the bulk crystal, at the slab's calculated lattice. The scales' crystals have lattices of their own, so even a pure metal's line can differ a little from the one that sets its scale.", "binding_energy_eV": {"W 4f7/2": {"r²SCAN": 31.39, "RPBE": 31.39, "PBEsol": 31.39}}, "clean_face's_work_function_eV": {"r²SCAN": 4.92, "RPBE": 4.68, "PBEsol": 4.92}, "work_function_with_the_species_in_r²SCAN_eV": 4.01}, "lines": [{"line": "S 2p3/2", "atom": "S1", "which_is": "S in MeSH, bonded to H and C, and to 2 W of the surface", "atoms_like_it_with_itself": 1, "bond_lengths_ang": {"H": [1.36], "C": [1.82], "surface W": [2.43, 2.43]}, "height_over_the_clean_face's_outermost_heavy_atom_ang": 2.0, "binding_energy_eV": {"r²SCAN": 164.22, "RPBE": 164.19, "PBEsol": 164.19}, "shifts": [{"from": "free MeSH's S bonded to H and C", "eV": {"r²SCAN": -0.32, "RPBE": -0.58, "PBEsol": -0.4}, "initial-state_part_in_r²SCAN_eV": 3.19, "final-state_part_in_r²SCAN_eV": -3.51}], "in_r²SCAN": {"bader_charge_without_and_with_the_hole_e": [-0.21, -0.39], "species'_gain_of_bader_electrons_with_the_hole": 0.77, "correction_for_the_hole's_images_already_included_eV": 0.0}}, {"line": "C 1s", "atom": "C2", "which_is": "C in MeSH, bonded to 3 H and S", "atoms_like_it_with_itself": 1, "bond_lengths_ang": {"H": [1.09, 1.09, 1.09], "S": [1.82]}, "height_over_the_clean_face's_outermost_heavy_atom_ang": 3.4, "binding_energy_eV": {"r²SCAN": 285.01, "RPBE": 284.99, "PBEsol": 284.98}, "shifts": [{"from": "free MeSH's C bonded to 3 H and S", "eV": {"r²SCAN": -1.67, "RPBE": -1.86, "PBEsol": -1.71}, "initial-state_part_in_r²SCAN_eV": 1.36, "final-state_part_in_r²SCAN_eV": -3.03}], "in_r²SCAN": {"bader_charge_without_and_with_the_hole_e": [-0.22, -1.12], "species'_gain_of_bader_electrons_with_the_hole": 0.69, "correction_for_the_hole's_images_already_included_eV": -0.04}}, {"line": "W 4f7/2", "atom": "W3", "which_is": "surface W bonded to 10 W, and to S of the species", "atoms_like_it_with_itself": 2, "bond_lengths_ang": {"W": "2.70 to 3.19", "species S": [2.43]}, "height_over_the_clean_face's_outermost_heavy_atom_ang": 0.1, "binding_energy_eV": {"r²SCAN": 31.2, "RPBE": 31.21, "PBEsol": 31.21}, "shifts": [{"from": "the substrate's own line", "eV": {"r²SCAN": -0.2, "RPBE": -0.19, "PBEsol": -0.18}, "initial-state_part_in_r²SCAN_eV": -0.05, "final-state_part_in_r²SCAN_eV": -0.15}], "in_r²SCAN": {"bader_charge_without_and_with_the_hole_e": [0.13, -0.46], "correction_for_the_hole's_images_already_included_eV": 0.0}}], "agreement_of_the_functionals": {"shifts_whose_sign_they_agree_on": 3, "shifts_whose_sign_they_disagree_on": 0, "their_mean_span": "0.15 eV, or 21% of the shifts' mean size"}, "clean_face's_top_atoms'_binding_energies_in_r²SCAN_eV": ["W bonded to 10 W, 0.0 Å deep: 31.16", "W bonded to 14 W, 2.2 Å deep: 31.40"], "structure": {"about": "In Å, with z along the outward normal. The atoms with lines are numbered, and the rest of the species and the slab's nearest atoms follow.", "cell_ang": [[10.951, 0.0, 0.0], [-3.65, 10.325, 0.0], [0.0, 0.0, 21.0]], "atoms": ["S1 0.00 0.00 0.00", "C2 0.01 -1.26 1.31", "W3 1.41 -0.03 -1.98", "H -0.90 -1.17 1.89", "H 0.06 -2.23 0.82", "H 0.90 -1.12 1.93", "H -0.03 1.07 0.84", "W -1.40 0.01 -1.98", "W 4.11 -0.01 -2.04", "W 2.28 -2.60 -2.04", "W 0.45 -1.29 -4.20", "W 2.30 1.29 -4.22", "W 0.46 2.61 -2.07", "W -0.46 -2.61 -2.07", "W 3.19 -1.29 -4.20", "W 3.21 2.57 -2.05", "W -0.45 1.28 -4.20"]}, "run_times": ["the ground state of a slab in VASP, in PBEsol and then RPBE and then r²SCAN (70 atoms): 3,505 s on 16 vCPUs (Intel Xeon).", "a core hole of a slab in VASP, in PBEsol and then RPBE and then r²SCAN, 3 runs (70 atoms): 5,233 to 9,926 s each on 16 vCPUs (AMD EPYC)."]}